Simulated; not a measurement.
{"formula": "Sb2Te3", "space_group": "R-3m", "property": "sound speeds, the Debye temperature, and rough estimates of the thermal conductivity", "method": {"name": "Christoffel's equation for sound, starting from the crystal as relaxed in r²SCAN+rVV10", "program": "dft", "run_in": "r²SCAN+rVV10", "by_quantity": ["Debye temperature, longitudinal speed of sound, transverse speed of sound: r²SCAN+rVV10, from the elastic constants"], "in_general": "The elastic constants, from strained cells in the ground state's own method, give the speeds and the Debye temperature. Cahill's model gives the conductivity of a glass, and Slack's formula a rough one for the crystal, with no scattering calculated and the anharmonicity guessed from Poisson's ratio. In our test on 51 measured crystals, with r²SCAN's elastic constants, Slack's was typically off by a factor of 2.6, either way. The ground state's own program gives the stresses. Our own scripts fit the elastic constants to them, and apply the published formulas."}, "values": {"longitudinal_sound_speed_of_a_polycrystal_in_km/s": 3.02, "shear_sound_speed_of_a_polycrystal_in_km/s": 1.79, "Debye_mean_of_the_sound_speeds_in_km/s": 1.91, "highest_sound_speed_in_any_direction_in_km/s": 3.67, "lowest_sound_speed_in_any_direction_in_km/s": 1.43, "acoustic_impedance_of_a_polycrystal_in_MRayl": 19.2, "Debye_temperature_from_the_elastic_constants_in_K": 177, "least_lattice_thermal_conductivity_at_300_K_by_Cahill's_model_in_W/(m_K)": 0.35, "lattice_thermal_conductivity_at_300_K_by_Slack's_formula_in_W/(m_K)": 4.1}, "structure": {"cell": {"a": 4.284, "c": 31}, "sites": [["Sb", "6c", 0, 0, 0.3971], ["Te", "3a", 0, 0, 0], ["Te", "6c", 0, 0, 0.2148]], "relaxed_in": "r²SCAN+rVV10", "starting_structure": "a measured one from the Crystallography Open Database"}, "notes_on_the_results": {"notes": ["Sound, from the elastic constants by the DFT code's r²SCAN+rVV10: in a polycrystal 3.02 km/s lengthwise and 1.79 in shear, from a bulk modulus of 31.0 GPa, a shear modulus of 20.2 GPa and a density of 6.33 g/cm³. Its acoustic impedance is 19.2 MRayl.", "The three waves' speeds in km/s are 3.49, 2.40 and 1.45 along a; 2.29, 1.81 and 1.81 along c. Over all directions they range from 1.43 to 3.67.", "Debye temperature: 177 K, from a mean speed of 1.91 km/s, which is over the single crystal's directions and weights the slowest waves most.", "Cahill's model gives 0.35 W/(m K) at 300 K for the conductivity that its lattice would have as a glass, which is roughly the least that it could have.", "Slack's formula gives 4.1 W/(m K) at 300 K, for 5 atoms in the primitive cell and a Grüneisen parameter of 1.42, which is only guessed from Poisson's ratio, 0.23. No scattering of phonons was calculated."]}, "run_times": {"this_calculation": ["r²SCAN+rVV10 relaxation in a fixed cell for the elastic constants, 5 runs (5 atoms, 16×16×16 k-mesh): from 48 s (3 steps) to 7.8 min (5 steps) on 16 vCPUs (Intel Xeon), summing to 24 min.", "r²SCAN+rVV10 single point for the elastic constants (5 atoms, 16×16×16 k-mesh): 31 s on 16 vCPUs (Intel Xeon).", "Together these used 6.5 vCPU-hours."]}}